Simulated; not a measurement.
{"formula": "LaNpBr6", "space_group": "P-6", "property": "refractive index and optical absorption", "method": {"name": "r²SCAN+rVV10 by independent particles, moved to HSE06's gap, without excitons, local fields, phonons or spin–orbit coupling", "program": "dft", "known_error": "We have no test on magnets, and in our tests on 54 other crystals with direct gaps over 1.2 eV, it missed the refractive index measured below the gap by 3% on average."}, "notes": ["Spin–orbit coupling, which is left out, splits a partly filled f shell, and may change the gap and this spectrum markedly.", "The onsets share the error of HSE06's gap. We have no test on such magnets, and in our tests on four magnetic dioxides of actinides HSE06 missed the measured gap by 0.3 eV on average.", "The remaining notes are on the crystal's structure and ground state.", "A partly filled 5f shell has several states in r²SCAN, and a calculation can end in one that is up to 0.1 eV per atom above the lowest, with another gap and another ranking of the magnetic orders.", "The ground state's moments on neptunium are the spins alone, without the orbital moments that spin–orbit coupling brings. The real moments on neptunium, and their order, may be quite different, or they may vanish.", "r²SCAN puts the filled 5f levels of neptunium too high and the empty ones too low, so the real gap may be much wider than r²SCAN's, as it was by 1.5 to 2 eV in our tests of three dioxides.", "With spin–orbit coupling a gap in r²SCAN+rVV10 is usually too narrow, so it needn't be nearer the real one than the gap without.", "r²SCAN+rVV10 can choose the wrong magnetic order, or give one to a crystal that really has none."], "caution": "Some of these results are doubtful; see the notes after them.", "structure": {"cell": {"a": 7.907, "c": 4.48}, "sites": [["La", "1a", 0, 0, 0], ["Np", "1d", "1/3", "2/3", 0.5], ["Br", "3j", 0.0538, 0.4224, 0], ["Br", "3k", 0.2847, 0.2509, 0.5]], "relaxed_in": "r²SCAN+rVV10", "starting_structure": "a calculated one from the Open Quantum Materials Database"}, "values": {"refractive_index_at_long_wavelengths": 1.95, "electronic_permittivity": 3.8, "refractive_index_at_589_nm": 1.99, "refractive_index_at_589_nm_by_polarisation": {"across c": 1.97, "along c": 2.02}, "birefringence_at_long_wavelengths": 0.042, "birefringence_at_589_nm": 0.046, "abbe_number": 38, "onset_of_direct_absorption_at_1_per_μm_eV": 3.86, "onset_above_band_gap_eV": 0.08, "onset_of_direct_absorption_at_10_per_μm_eV": 5.88, "direct_absorption_at_589_nm_per_μm": 0, "efficiency_of_an_ideal_solar_cell_0.5_μm_thick_by_direct_absorption_percent": 0.1}, "ground_state": {"method": "r²SCAN+rVV10", "program": "dft", "energy_above_hull_meV_per_atom": 27, "magnetic_order": "antiferromagnetic"}, "notes_on_the_results": {"notes": ["Every transition is moved up by 2.35 eV, which makes the least direct gap 3.85 eV, as in HSE06. The band gap in HSE06 is 3.77 eV, and without phonons nothing is absorbed between the two.", "The transition across r²SCAN+rVV10's least direct gap is forbidden or nearly so: its Kane energy 2|p|²/m is under 0.01 eV. No transition at that point up to 3.0 eV higher has a mean Kane energy of 1 eV.", "Some polarisation reaches 1 per μm at 3.85 eV, and each has done so by 4.23 eV. But they don't all reach it at once until 4.62 eV. By axis, it is first reached at 4.23 eV across c and 3.85 eV along c.", "Up to 11 eV, the mean ε₂, smoothed by 0.1 eV, has peaks of 0.17 at 4.9 eV and 7.2 at 9.4 eV.", "The shift exceeds the gap that it corrects, so the strength of the absorption near the edge is uncertain. Where that absorption is strong, the index is uncertain too, even at long wavelengths. In a magnet one shift for all transitions is crude, and those within an ion's own shell, which colour many such crystals, are missing. With Np, spin–orbit coupling could lower the edge by anything from almost nothing to about 1.2 eV, and no value from this spectrum is corrected for that. If p, d or f levels of Np form a band edge, spin–orbit coupling mixes them, which can brighten a weak or forbidden transition, though not one that parity forbids, and can shrink the spread between polarisations. r²SCAN+rVV10 misplaces the f levels of La and Np, so the transitions from or to them are unreliable."]}, "run_times": {"this_property": ["HSE06 single point with band energies, 2 runs (16 atoms, 16 k-points, bands at 7 k-points, spin-polarised): 18 to 24 min each on 16 vCPUs (Intel Xeon).", "PBEsol+U single point, 2 runs (16 atoms, 6 k-points, spin-polarised): 15 to 20 s each on 4 vCPUs (Intel Xeon).", "PBEsol+U search for the lowest filling of the orbitals (16 atoms, 6 k-points, spin-polarised, light settings): 2.6 min on 4 vCPUs (Intel Xeon).", "r²SCAN+rVV10 single point with independent-particle optics, 2 runs (16 atoms, 180 k-points, spin-polarised): 7.7 min (1 k-point for the optics, 74 empty bands) and 85 min (133 empty bands, k·p interpolation between the k-points) on 16 vCPUs (Intel Xeon).", "Together these used 36 vCPU-hours."]}}